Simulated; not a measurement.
{"formula": "YScMg6", "space_group": "P4/mmm", "property": "Bader charges", "method": {"name": "r²SCAN, with Bader's analysis of the density", "program": "our DFT code", "known_error": "In our tests on over 100 crystals, our DFT code's and VASP's mean charges of an element differed by 0.01 e in the median, and by about 0.3 e at most, in perchlorates, where our DFT code's match a calculation with all the electrons."}, "notes": ["Sites are numbered by element in the order of the structure's list, and are given only where an element's atoms differ by 0.05 e or more.", "A Bader charge is not an oxidation state: in a salt it's usually smaller, and in an alloy it also counts how the atoms share the space.", "Our own script averages the atoms' charges, and gives any maximum of the density on a bond between two like atoms of a non-metal or metalloid to those atoms.", "Electrons between the atoms, as in an electride, count as an atom's unless the density has a maximum there."], "caution": "The crystal's structure or ground state is in some doubt; see the notes after the results.", "values": {"mean_charges_e": {"Y": 0.95, "Sc": 0.86, "Mg": -0.3}, "charges_of_unlike_sites_e": {"Mg1": -0.31, "Mg2": -0.36, "Mg3": -0.29}, "mean_basin_volumes_Å3": {"Y": 23.2, "Sc": 19.1, "Mg": 25.1}}, "structure": {"cell": {"a": 4.637, "c": 8.978}, "sites": [["Y", "1a", 0, 0, 0], ["Sc", "1b", 0, 0, 0.5], ["Mg", "1c", 0.5, 0.5, 0], ["Mg", "1d", 0.5, 0.5, 0.5], ["Mg", "4i", 0, 0.5, 0.2585]], "relaxed_in": "r²SCAN", "starting_structure": "a calculated one from the Alexandria database"}, "ground_state": {"method": "r²SCAN", "program": "our DFT code", "energy_above_hull_meV_per_atom": 17, "magnetic_order": "antiferromagnetic"}, "notes_on_the_results": {"notes": ["The remaining notes are on the crystal's structure and ground state.", "Another structure of this formula, one from OQMD in space group P4/mmm too but with its atoms arranged differently, lies 12 meV per atom below the crystal.", "Only some starts reach its moments, and DFT often gives such a metal moments that the real one lacks, so this one's may not be real."]}, "run_times": {"this_property": ["Our DFT code, r²SCAN single point with Bader charges (16 atoms, 256 k-points, spin-polarised): 47 s on 16 vCPUs (Intel Xeon)."]}}